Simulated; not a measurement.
{"fragment": "Ru(EtCp)2", "formula": "RuC14H18", "covered_by": "H*, 20 in the cell, or 11.8 a nm²", "abbreviations": {"EtCp": "ethylcyclopentadienyl, C7H9"}, "face": "Ru(10-15)", "about": "Part of a network of reactions for the thermal atomic layer deposition of Ru on itself. The slab was cut from the crystal at rev-vdW-DF2's lattice (a = 2.711, c = 4.276 Å), and is 7.2 Å thick, with its lowest 50% of atoms held. It has narrow (0001) terraces, between steps of both close-packed sorts. In rev-vdW-DF2's tests of this slab with Cl, CO and an adatom, a finer k-mesh than the energies' moved an energy of adsorption by up to 0.01 eV (0.6%), a wider cell (where the site was the same) by 0.01 eV (0.6%), and more held layers by 0.13 eV (7.0%), where the percentages are of those energies' mean size.", "method": "Plane-wave PAW DFT in our DFT code. rev-vdW-DF2 made the structures and vibrations, from starts that learned potentials proposed, and r²SCAN+rVV10, optB88-vdW and RPBE are single points on those structures. optB88-vdW is close kin to rev-vdW-DF2, so their agreement shows little. RPBE has no dispersion, so it binds large fragments too weakly, to the slab and to each other. A star marks what is adsorbed. Energies are electronic, with no zero-point energy unless they say so. PET-MAD ran with D3 dispersion. The slab is Ru100, with its lowest 50 atoms held, in a cell of 1.69 nm² by 27.5 Å, with a dipole correction. Its k-mesh is 2×2 shifted for structures and 2×2 shifted for energies, which are extrapolated from a Gaussian smearing of 0.2 eV. Each energy had a search for lower electronic states. rev-vdW-DF2's also tested for a magnet, and the other methods have spin only where it found one. In a bond or a structure the slab's atoms are marked (s) and the layer's (l), and z is from the slab's highest atom under the layer alone. Atoms count as bonded within 1.22 times the sum of their covalent radii plus 0.1 Å, and hollows of different stacking aren't told apart. Wavenumbers are with the slab held still, so by the reduced mass the stretch of a bond to one of its atoms is too low, by up to about half where that atom is much the lighter. The layer is held still too, so the stretch of a heavy atom's bond to one of its light atoms can be several times too low. The layer's copies are spectators, and whatever the equation names is added to them. Every structure has that same count, which stay whole on the slab but are arranged anew, and its energy is taken against the layer alone, as its own search arranged it, which needn't be the lowest way. What is added can squeeze the spectators into the rest of a small cell, which can cost more than on a wide face at this coverage. Only a metal atom that is added, bare or in a complex, may bond to spectators, and not if one of its ligands is their like. Any other bond to one counts as another species, and so as another step. Whether such a layer would form, or last at a process's temperature, isn't tested here.", "the_layer_alone_in_rev-vdW-DF2": {"copies_by_their_bonds": {"H to 3 Ru": 10, "H to 2 Ru": 10}}, "known_errors": ["Against 9 binding energies of H, O and small molecules on Ru, Rh and Ir, derived from measurements, the mean absolute error was 0.33 eV (29% of the mean size) in rev-vdW-DF2, 0.49 (43%) in r²SCAN+rVV10, 0.33 (29%) in optB88-vdW and 0.29 (25%) in RPBE. In rev-vdW-DF2, all of them were too strong. RPBE's error is mostly that of NH₃ and two alkanes, which it binds too weakly or not at all. In rev-vdW-DF2, 7 differences between them of over 0.2 eV (0.61 on average) were 25% off, and 100% had the right sign. So rev-vdW-DF2 missed our pass mark (0.2 eV and 25%, with differences under 50% off and 85% right in sign). Trends between faces are barely tested. No measured case had a halogen, a precursor or a large ligand, or was on Mo or a compound.", "In all 26 whole reactions that were checked against tabulated enthalpies (of metal halides, carbonyls and RuO₄), all four methods put the way from the gaseous precursor to the film too far uphill, by a mean 1.6 to 1.9 eV a molecule (47% to 57% of the mean size). Their spread doesn't show this error, and how it's shared among the steps is unknown.", "That check is of clean faces. Among spectators only two values were checked, water's binding among O on Ru and CO's barrier to burning among O on Rh (with 0.44 of a layer, against the measured 0.5), and the mean absolute error was 0.18 eV (20% of the mean size) in rev-vdW-DF2, 0.33 (37%) in r²SCAN+rVV10, 0.18 (21%) in optB88-vdW and 0.27 (30%) in RPBE. These are too few for a pass.", "A lower arrangement may exist. A fragment that is no step's reactant has seldom had such a start.", "Of 161 random states and tops on covered faces, a search twice as long from another seed found one lower by over 0.1 eV for 29 (18%), by 1.12 eV at most, and only a higher one for 25. It found one for 1 of the 2 that had none.", "In 14 random cases with no spin in the narrower cells, VASP's r²SCAN+rVV10 gave the saddles' heights over their two ends within 0.008 eV of this program's on average (1.0% of their mean size), and 0.04 eV at worst."], "search": "The learned potential PET-MAD relaxed 56 starts, and then 48 changes to the lowest. The starts brought the free molecule down onto the layer or into a hole in it, or took its poses from the clean face, so a lower form may lie behind a barrier. One more had DFT's state on the clean face, held while the spectators settled. Another learned potential relaxed the lowest again. DFT relaxed 6 of the proposed structures.", "reaction": "Ru(EtCp)2(g) → Ru(EtCp)2*", "its_energy_eV": {"covered": {"rev-vdW-DF2": -1.82, "r²SCAN+rVV10": -2.25, "optB88-vdW": -1.6, "RPBE": 1.53, "range": "3.78 eV, 210% of their mean size (0.65 eV without RPBE)", "signs": "differ, but only by RPBE's"}, "clean": {"rev-vdW-DF2": -3.07, "r²SCAN+rVV10": -3.64, "optB88-vdW": -2.86, "RPBE": 0.29}}, "rise_from_the_clean_face_eV": {"rev-vdW-DF2": 1.25, "r²SCAN+rVV10": 1.39, "optB88-vdW": 1.26, "RPBE": 1.24, "range": "0.15 eV, 12% of their mean size (0.14 eV without RPBE)", "signs": "agree"}, "entrance": "PET-MAD pressed the molecule through the layer onto the slab and lifted it off in several ways, and DFT relaxed only the highest point of the lowest one or two, with the height of its centre held and springs that keep its bonds from stretching far, which can raise it. A point whose layer then moved by over 0.8 Å is passed over, so the easiest way in may be lower. It lay 3.5 Å from the slab, and at -0.28 eV against the free molecule in rev-vdW-DF2. So no clear barrier over the gas was seen, but the potential may hide one further in.", "in_rev-vdW-DF2": {"bonded": "Ru to 5 Ru; C to 1 Ru (×2); C to 2 Ru (×2); H to 1 Ru", "bonded_on_the_clean_face": "Ru to 5 Ru; C to 1 Ru (×3); C to 2 Ru (×2); H to 1 Ru", "bonds_to_the_slab_Å": {"Ru1–Ru(s)": [2.71, 2.74, 2.75, 2.76, 2.76], "C25–Ru(s)": [2.17], "C26–Ru(s)": [2.29, 2.46], "C30–Ru(s)": [2.23, 2.41], "H31–Ru(s)": [2.0], "C32–Ru(s)": [2.17]}, "own_bonds_Å": {"C2–C6": 1.52, "C6–C9": 1.49, "Ru1–C10": 2.38, "C9–C10": 1.43, "Ru1–C12": 2.27, "C10–C12": 1.43, "Ru1–C14": 2.23, "C12–C14": 1.43, "Ru1–C16": 2.41, "C9–C16": 1.41, "C14–C16": 1.43, "C18–C22": 1.54, "C22–C25": 1.52, "C25–C26": 1.47, "Ru1–C28": 2.19, "C26–C28": 1.51, "C28–C30": 1.53, "C25–C32": 1.48, "C30–C32": 1.47}, "bader_charge_e": -0.39, "bader_charges_e": {"Ru1": 0.34, "C2": 0.03, "C6": 0.05, "C9": -0.04, "C10": -0.1, "C12": -0.14, "C14": -0.11, "C16": -0.09, "C18": 0.03, "C22": 0.06, "C25": -0.09, "C26": -0.19, "C28": -0.13, "C30": -0.24, "C32": -0.12}, "work_function_eV": {"the_layer_alone": 5.53, "with_it": 4.11}, "wavenumbers_cm-1": "53 57 84 97 100 111 119 136 148 161 165 189 206 212 217 225 236 259 283 303 328 334 372 415 419 531 544 552 574 620 642 724 739 763 764 781 805 811 819 850 857 879 899 902 926 940 978 982 993 1010 1019 1022 1031 1034 1048 1053 1087 1120 1131 1180 1182 1194 1218 1235 1237 1266 1290 1296 1306 1341 1343 1352 1364 1375 1389 1411 1442 1443 1446 1448 1480 2493 2851 2867 2907 2935 2935 2958 2970 2994 2995 2996 3002 3015 3018 3044 3114 3129 3143", "to_the_nearest_spectators_Å": ["H13–H(l) 2.12", "H7–H(l) 2.20", "H31–H(l) 2.20"], "structure_Å": "Ru1 0.00 0.00 0.99; C2 -2.58 -2.44 3.70; H3 -3.22 -3.32 3.85; H4 -3.12 -1.76 3.02; H5 -2.48 -1.94 4.68; C6 -1.24 -2.85 3.13; H7 -1.39 -3.45 2.21; H8 -0.72 -3.54 3.82; C9 -0.30 -1.73 2.84; C10 0.97 -1.82 2.18; H11 1.38 -2.71 1.72; C12 1.69 -0.60 2.38; H13 2.77 -0.46 2.30; C14 0.80 0.31 3.05; H15 1.06 1.30 3.40; C16 -0.41 -0.41 3.33; H17 -1.27 -0.02 3.86; C18 -2.21 4.56 3.96; H19 -3.24 4.20 3.82; H20 -1.60 3.71 4.32; H21 -2.22 5.32 4.76; C22 -1.62 5.14 2.67; H23 -0.62 5.54 2.87; H24 -2.24 6.00 2.33; C25 -1.56 4.12 1.54; C26 -0.57 3.03 1.59; H27 0.18 3.09 2.39; C28 -1.29 1.71 1.47; H29 -1.46 1.39 2.51; C30 -2.70 2.05 1.00; H31 -3.49 1.47 1.57; C32 -2.85 3.51 1.14; H33 -3.76 3.92 1.58; Ru(s) 0.60 0.41 -1.62; Ru(s) -1.94 0.54 -0.90; Ru(s) -0.73 -1.82 -0.93; Ru(s) 1.20 2.29 0.04; Ru(s) 2.57 -0.06 -0.01; Ru(s) -0.09 4.65 0.03; Ru(s) -3.29 3.00 -0.92; Ru(s) -4.45 0.76 -0.04; H(l) 4.18 -0.81 0.75; H(l) -0.34 -3.17 0.30; H(l) -5.59 1.72 0.96"}, "doubts": ["Some of these results are doubtful; see the notes after them."], "notes_on_the_results": {"doubts": ["Ru(EtCp)2* has a ring that lies on the surface, and holds its Ru by only one carbon, so it's well on the way to splitting.", "In rev-vdW-DF2 1 of 6 starts of Ru(EtCp)2* didn't stay as they were. The lowest of those became Ru(EtCp)* + (EtCp)*, 0.60 eV below the given state, which may be short-lived.", "Ru(EtCp)2* on the clean face has a ring that lies on the slab, and holds its Ru by only one carbon, so it's well on the way to splitting."]}, "run_times": ["a search for a fragment's layers with the learned potential PET-MAD (140 atoms): 1,670 s on 16 vCPUs (AMD EPYC).", "anneals by molecular dynamics, and relaxations with a learned potential, and not DFT (120 atoms): 63 s on one shared H100.", "relaxations with a learned potential, and not DFT, 2 runs (120 to 153 atoms): 1 to 3 s each on one shared H100.", "rev-vdW-DF2 relaxation of a slab in our DFT code, 10 runs (120 to 153 atoms): 158 to 1,246 s each on 16 vCPUs (AMD EPYC, Intel Xeon).", "rev-vdW-DF2 single point on a slab in our DFT code, with a search for lower electronic states, 7 runs (120 to 153 atoms): 84 to 1,755 s each on 16 vCPUs (AMD EPYC, Intel Xeon).", "a search for a fragment's poses with the learned potential PET-MAD (133 atoms): 1,521 s on 16 vCPUs (AMD EPYC).", "a search for a fragment's poses among spectators with the learned potential PET-MAD (153 atoms): 1,618 s on 16 vCPUs (AMD EPYC).", "a search for spectators' places around a held fragment with the learned potential PET-MAD (153 atoms): 149 s on 16 vCPUs (Intel Xeon).", "r²SCAN+rVV10 single point on a slab in our DFT code, with a search for lower electronic states, 4 runs (120 to 153 atoms): 261 to 713 s each on 16 vCPUs (AMD EPYC, Intel Xeon).", "optB88-vdW single point on a slab in our DFT code, with a search for lower electronic states, 4 runs (120 to 153 atoms): 77 to 190 s each on 16 vCPUs (AMD EPYC, Intel Xeon).", "RPBE single point on a slab in our DFT code, with a search for lower electronic states, 4 runs (120 to 153 atoms): 51 to 142 s each on 16 vCPUs (AMD EPYC, Intel Xeon).", "rev-vdW-DF2 force constants of an adsorbate by finite differences in our DFT code, 6 runs (153 atoms): 1,192 to 5,297 s each on 16 vCPUs (AMD EPYC, Intel Xeon).", "rev-vdW-DF2 relaxation with a molecule's height held in our DFT code, with the learned potential PET-MAD choosing the steps, 2 runs (153 atoms): 913 to 1,409 s each on 16 vCPUs (Intel Xeon).", "a run of our DFT code that needed more memory (153 atoms): 1,131 s on 16 vCPUs (AMD EPYC).", "rev-vdW-DF2 single point on a slab in our DFT code, with a search for lower electronic states (153 atoms): 710 s on 32 vCPUs (Intel Xeon)."]}